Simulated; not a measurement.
{"formula": "Li8GeO6", "space_group": "P6_3cm", "property": "large polarons", "method": {"name": "r²SCAN, by Fröhlich's model and Feynman's solution of it, from the band masses, the Born charges and the vibrations at Γ", "program": "dft", "known_error": "In our tests on six simple semiconductors and halides, the electrons' coupling lay within 20% of the value that follows from measurements in five (listed by Devreese, arXiv:cond-mat/0004497) and was half of it in CuCl (whose measured phonon we took from memory), and holes, edges of d or f bands and compounds of Pb, Bi or Po weren't tested."}, "notes": ["Masses are in electron masses, at the polar phonons' energy from each band edge, and α is the Fröhlich coupling. The model leaves out short-range forces, which can trap a carrier whatever its α.", "The remaining notes are on the crystal's structure and ground state.", "The gap in r²SCAN is typically 20 to 30% too narrow, by our tests."], "caution": "Some of these results are doubtful; see the notes after them.", "values": {"electron_frohlich_coupling": 2.32, "electron_polaron_binding_meV": 194, "electron_polaron_mass_m_e": 0.99, "hole_frohlich_coupling": 7.49, "hole_polaron_binding_meV": null, "hole_polaron_mass_m_e": null, "mean_longitudinal_polar_phonon_meV": 81}, "structure": {"cell": {"a": 5.473, "c": 10.673}, "sites": [["Li", "4b", "1/3", "2/3", 0], ["Li", "6c", 0.3125, 0, 0.1399], ["Li", "6c", 0.3969, 0, 0.7793], ["Ge", "2a", 0, 0, 0.4108], ["O", "2a", 0, 0, 0.2427], ["O", "4b", "1/3", "2/3", 0.1911], ["O", "6c", 0.3065, 0, 0.9578]], "relaxed_in": "r²SCAN", "starting_structure": "a measured one from the Crystallography Open Database"}, "ground_state": {"method": "r²SCAN", "program": "dft", "energy_above_hull_meV_per_atom": 4, "magnetic_order": "none"}, "notes_on_the_results": {"notes": ["ε∞ is 2.76 and ε₀ is 7.18, and 1/ε∞ − 1/ε₀, as a mean over directions, is 0.223. The longitudinal polar modes that screen most lie between 53 and 102 meV.", "Electrons, at Γ: the conductivity mass is 0.63, and α uses ⟨√m⟩² = 0.63. Summed over the polar modes, α is 2.32, and with a mean phonon of 81 meV the length √(ħ/2mω) is 8.6 Å. The polaron is bound by 194 meV, and its mass is 0.99.", "Holes, at Γ: the conductivity mass is 5.1, and α uses ⟨√m⟩² = 6.6, over 2 bands. Summed over the polar modes, α is 7.49, and with a mean phonon of 81 meV the length √(ħ/2mω) is 2.7 Å. The polaron is bound by 722 meV, and its mass is 690. With the band's anisotropy, the coupling is taken to add to the polaron's mass as α = 10.40 would in a round band. The bands' mixing, which is left out, would make the polaron heavier. By direction and band, the masses run from about 2.3 to 16 or more, so one mass stands for them only roughly. The polaron's binding and mass count as no value, since so strongly coupled a carrier may well trap itself and hop, which a large polaron's model doesn't describe.", "The remaining notes are on the crystal's structure and ground state.", "Learned potentials relaxed some other structures of this formula and put them higher, and DFT didn't calculate them, so one may still be lower."]}, "run_times": {"this_property": ["r²SCAN DFPT Γ-point phonons, permittivity and Born charges with their ground state (30 atoms, 75 k-points, further k-points of its own for the field's response): 2.3 min on 4 vCPUs (Intel Xeon 6975P-C).", "r²SCAN single point with band energies (30 atoms, 75 k-points, bands at 42 k-points): 10 s on 16 vCPUs (AMD EPYC).", "Together these used 12 vCPU-minutes."]}}